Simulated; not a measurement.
{"formula": "Tl2MnCl3F", "space_group": "Immm", "property": "effective masses", "method": {"name": "r²SCAN+U+rVV10 without spin–orbit coupling or phonons, as the bare bands' conductivity masses, averaged over each edge's carriers at 300 K", "program": "The DFT code and BoltzTraP2 26.3.1"}, "notes": ["A carrier's mass is the harmonic mean over directions.", "The distance to the next band is the least at one k-point, among the states within 0.1 eV of the edge.", "The masses are averaged over magnetic domains.", "Spin–orbit coupling on its heavy atoms can change the masses markedly.", "The moments are held in their order, which a real crystal may have lost at 300 K. Another order, even of nearly the same energy, can halve or double a heavy mass.", "These masses can depend strongly on the U, and with the same U two codes differed by a quarter in one of our tests. Real carriers in such a crystal may hop as small polarons, which are left out.", "The remaining notes are on the crystal's structure and ground state.", "In our tests on five chlorides and bromides, the gap in r²SCAN with a U was up to 1.5 eV too narrow. We have tested no fluoride, whose gap may be several eV too narrow.", "With spin–orbit coupling a gap in r²SCAN+U+rVV10 is usually too narrow, so it needn't be nearer the real one than the gap without.", "r²SCAN+U+rVV10 can choose the wrong magnetic order, or give one to a crystal that really has none."], "caution": "Some of these results are doubtful; see the notes after them.", "values": {"electron_mass_mₑ": 0.44, "electron_masses_by_direction_mₑ": {"along a": 0.24, "along b": 0.37, "along c": 34}, "electron_density_of_states_mass_mₑ": 1.2, "effective_density_of_conduction_states_at_300_K_per_cm3": 3.1e+19, "distance_to_the_next_conduction_band_of_its_spin_eV": 0.68, "hole_mass_mₑ": 3.9, "hole_masses_by_direction_mₑ": {"along b": 3.1, "along a": 3.6, "along c": 6.3}, "hole_density_of_states_mass_mₑ": 4.4, "effective_density_of_valence_states_at_300_K_per_cm3": 2.3e+20, "distance_to_the_next_valence_band_of_its_spin_eV": 0.1}, "structure": {"cell": {"a": 4.082, "b": 5.09, "c": 16.456}, "sites": [["Tl", "4i", 0, 0, 0.3508], ["Mn", "2a", 0, 0, 0], ["Cl", "2d", 0.5, 0, 0.5], ["Cl", "4i", 0, 0, 0.1568], ["F", "2b", 0, 0.5, 0.5]], "relaxed_in": "r²SCAN+U+rVV10 (U = 1.7 eV on Mn)", "starting_structure": "a calculated one from the Alexandria database"}, "ground_state": {"method": "r²SCAN+U+rVV10", "program": "dft", "energy_above_hull_meV_per_atom": 12, "magnetic_order": "antiferromagnetic"}, "notes_on_the_results": {"notes": ["The magnetic cell is twice as large as the crystal's primitive cell. That folds the bands, so the next band can be the same one, brought from another wavevector."], "on_the_method": {"known_error": "We have no test on magnets or on bands as narrow as its holes', whose masses depend strongly on the functional and the U, and whose real carriers often hop as small polarons."}}, "run_times": {"this_property": ["r²SCAN+U+rVV10 single point with band energies, 6 runs (14 atoms, 135 k-points, spin-polarised): from 10 s (bands at 53 k-points) to 2.0 min (bands at 261 k-points) on 16 vCPUs, summing to 5.1 min.", "BoltzTraP2, band interpolation and Boltzmann transport (14 atoms, 10 bands, 817 irreducible k-points): 27 s on 4 vCPUs (Intel Xeon).", "Together these used 83 vCPU-minutes."]}}